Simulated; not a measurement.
{"reaction": "[Zn(H₂O)₆]²⁺ + C₇H₆N₂ ⇌ [Zn(C₇H₆N₂)(H₂O)₅]²⁺ + H₂O", "what": "Binding of C₇H₆N₂, to give Zn(II) with 1 × benzimidazole, at a net charge of +2", "ligand": {"name": "benzimidazole", "as_a_neutral_molecule": "C₇H₆N₂", "SMILES_without_its_movable_protons,_and_with_its_donors_numbered": "c12ccccc1[n-:1]c[n:2]2"}, "about": "An equilibrium in water at 25 °C and infinite dilution, of the sort that decides what wet etches, cleans and polishes dissolve and keep in solution. A complex here has one central atom, and is given in its lowest form found, with whatever number of bound waters that has. Ions and ligands are crossed to fill series, so many of these species would really precipitate, polymerise or react further, or form too slowly to be seen, and none of that is considered.", "series": ["Binding of C₇H₆N₂, to give M(II) with 1 × benzimidazole, at a net charge of +2", "Binding of L, with a charge of 0, to give Zn(II) with 1 × L, at a net charge of +2", "Binding of C₇H₆N₂, to give Zn(II) with n × benzimidazole, at a net charge of +2"], "method": {"solvent": "There are two models of the water, both inside a continuum. The fuller one gives each solute 12 explicit outer waters, beyond any that are bound to its centre. The other has no outer waters. The continuum has no hydrogen bonds, and hydrates small or highly charged ions too weakly, so without outer waters a reaction that neutralises charge is often too favourable by many powers of ten.", "structures": "The learned potential OrbMol-v2, with a cheap continuum and corrections from DFT, searched the number of bound waters, the donors, the protons' places, the shape and the conformation. The lowest forms were then relaxed in B3LYP-D4 by PySCF, in C-PCM water with SMD's radii, with def2-SVP on H to F, def2-TZVP on heavier atoms (less the main groups' f functions), and diffuse functions on N, chalcogens and halogens. They were ranked by their free energy in ωB97M-V, the main method, less 8 kJ/mol for each bound water, which is our estimate of its gain from outer waters. The lowest was given outer waters, as were any close second and any likely form with one or two more bound waters, which may last only among outer ones. The lowest of those was then taken, by that method and the potential's vibrations, or by DFT's own where those were in doubt. It's used in every method. The model with no outer waters uses the form from which that cluster was begun, which needn't be its own lowest. Except under its clusters, a species is described below as it is with no outer waters.", "outer_waters": "The learned potential searched about 250 arrangements of the outer waters on that form, and B3LYP-D4 relaxed the whole of the likeliest cluster in which the solute keeps its protons and ligands. Its vibrations are from one-sided differences of DFT's forces, less the potential's estimate of their anharmonic error. A solute X has the chemical potential of X(H₂O)₁₂, less that of (H₂O)₁₂ at a twelfth of the liquid's concentration. One minimum so stands for the liquid's many arrangements. Bound waters may come off as it relaxes, which leaves more than 12 outer ones, and those further ones are subtracted at water's own chemical potential. The solute's conformation isn't searched again among the waters, so it may keep an inner hydrogen bond that they would really open. A free ligand, or an ion with only water's ligands, usually has the mean of two or three independent searches. Any CCSD(T) value with outer waters is ωB97M-V's, plus what CCSD(T) changes in the reaction without them, in which each proton is for this counted as H₃O⁺ less H₂O. There is none if a species has another form among the waters.", "free_energies": "All methods share the terms for nuclear motion: a rigid rotor with B3LYP-D4's unscaled harmonic vibrations, from differences of its forces, with Grimme's free-rotor entropy for modes under about 100 cm⁻¹. Small imaginary wavenumbers, which waters' nearly free turns often give, count as real. The terms include the spin's multiplicity and the symmetry number, which for a complex and its clusters is that of its donors on the nearest ideal polyhedron, halved if it's chiral and its ligand isn't. A linear complex has the whole molecule's, if that is larger. Other forms, conformers and orbital degeneracy aren't counted. Solutes are at 1 mol/L, and water is the pure liquid.", "energies": "Final energies are single points by PySCF, in the def2-TZVPD basis with density fitting, in SMD's continuum of water at 25 °C, with SMD18's radii for Br and I and at least 2 Å for each metal. Elements past Kr have def2's scalar-relativistic core potentials, and there is no other relativity, no spin–orbit coupling and no counterpoise correction. The second continuum is C-PCM, with 1.2 times the van der Waals radii (1.32 Å for H, and at least 2.4 Å for metals) and no surface tensions. The values in a vacuum are on the same structures. There most ions with two or more negative charges don't bind their last electrons, which only the basis holds in.", "water": "With outer waters, a water molecule's chemical potential is the step from (H₂O)₁₂ to (H₂O)₁₃, by the means of about 16 searches of each. Without them, it's that of one molecule in the continuum, at 55.34 mol/L.", "properties": "Charges, spins and Wiberg's bond orders are of ωB97M-V's orbitals in SMD, in intrinsic atomic orbitals that are built on the free atoms' Hartree–Fock orbitals. The frontier levels are that calculation's too, where the lowest empty one is often a diffuse state, and the dipole is about the centre of mass.", "tests": "Of 464 species that were searched again with twice the starts, 13 came out over 14 kJ/mol lower with outer waters, which is 2.5 powers of ten in a constant, and 13 as much higher. The largest fall was 25 kJ/mol. Of 925 searches of outer waters on ions that had several, 1 ended over 25 kJ/mol above their middle one, or the lower of two. Such a stray is left out, but wouldn't be noticed in a complex with a ligand, which nearly always has only one. In 189 reactions with no outer waters, ωB97M-V/def2-QZVPPD was 2.9 kJ/mol from the main method on average (4.2% of their free energies' mean size). In 189 reactions with no outer waters, ωB97M-V by Psi4 was 0.9 kJ/mol from the main method on average (1.3% of their free energies' mean size).", "runs": "The runs below include those on rival forms, whose warnings needn't apply to the forms that are used."}, "results": [{"model": "with 12 outer waters", "equation": "[Zn(H₂O)₆]²⁺ + C₇H₆N₂ ⇌ [Zn(C₇H₆N₂)(H₂O)₅]²⁺ + H₂O", "known_error": "Against 553 binding constants that were measured, or follow from measured constants, ωB97M-V's values with 12 outer waters were 2.5 powers of ten off on average (50% of their mean size), with a mean error of +1.8. The other methods' average misses were: PBE0-D3(BJ) 3.3, r²SCAN-D4 2.9, CCSD(T) 2.5 (on 131). Between like-charged cases that differ only in the ion or the ligand, the 2741 changes were off by 67% of their measured mean size, and 92% of the 1754 of a power of ten or more had the right sign. Within one oxidation state, the 2708 changes were off by 67% of their measured mean size, and 92% of the 1736 of a power of ten or more had the right sign. The check of ωB97M-V, whose marks were 2 powers of ten, 50% and 85%, was missed. For the 270 with a ligand that we class, like this one, as binding by one donor, the mean error was +0.3, with a standard deviation of 1.9. For the 78 with this case's charges, the mean error was +2.4, with a standard deviation of 1.8. For the 45 with this ion, the mean error was +2.7, with a standard deviation of 2.1. Too few have this ligand to give an error for those.", "scatter": "Independent searches of one solute's outer waters scatter by about 6 kJ/mol, which here is a standard deviation of about 1.3 in the value.", "log₁₀ K of binding": {"ωB97M-V": 5.3, "PBE0-D3(BJ)": 5.0, "r²SCAN-D4": 4.8}, "agreement": "The 3 methods agree in sign, and span 0.5, or 9% of ωB97M-V's value. They share the structures and the model of the water, whose errors aren't in that spread."}, {"model": "with no outer waters", "equation": "[Zn(H₂O)₆]²⁺ + C₇H₆N₂ ⇌ [Zn(C₇H₆N₂)(H₂O)₅]²⁺ + H₂O", "known_error": "Against 553 binding constants that were measured, or follow from measured constants, ωB97M-V's values with no outer waters were 9.3 powers of ten off on average (185% of their mean size), with a mean error of +9.3. The other methods' average misses were: PBE0-D3(BJ) 10.0, r²SCAN-D4 10.1, LC-ωPBE-D3(BJ) 10.4, CCSD(T) 9.1 (on 188). Between like-charged cases that differ only in the ion or the ligand, the 2741 changes were off by 121% of their measured mean size, and 93% of the 1754 of a power of ten or more had the right sign. Within one oxidation state, the 2708 changes were off by 120% of their measured mean size, and 93% of the 1736 of a power of ten or more had the right sign. The check of ωB97M-V, whose marks were 2 powers of ten, 50% and 85%, was missed. For the 270 with a ligand that we class, like this one, as binding by one donor, the mean error was +6.9, with a standard deviation of 5.1. For the 78 with this case's charges, the mean error was +4.3, with a standard deviation of 3.5. For the 45 with this ion, the mean error was +8.0, with a standard deviation of 5.3. Too few have this ligand to give an error for those.", "log₁₀ K of binding": {"ωB97M-V": 2.3, "PBE0-D3(BJ)": 2.7, "r²SCAN-D4": 2.1, "LC-ωPBE-D3(BJ)": 3.5}, "agreement": "The 4 methods agree in sign, and span 1.4, or 61% of ωB97M-V's value. They share the structures and the model of the water, whose errors aren't in that spread.", "in_another_continuum": {"ωB97M-V in C-PCM": 2.7}}], "free_energy's_parts_kJ_per_mol": {"ωB97M-V energy in a vacuum": -151.0, "ωB97M-V SMD solvation": 113.2, "B3LYP-D4 nuclear motion, with spin and symmetry": 24.7, "total with no outer waters": -13.0, "ωB97M-V change to the model with outer waters": -17.4, "total with 12 outer waters": -30.5}, "species": [{"species": "[Zn(H₂O)₆]²⁺", "spin": "singlet", "coordination_number": 6, "shape": "octahedral", "bonds_to_the_centre": [{"donor": "H₂O", "B3LYP-D4_lengths_Å": [2.12, 2.12, 2.121, 2.125, 2.128, 2.128], "ωB97M-V_bond_orders": [0.11, 0.11, 0.11, 0.11, 0.11, 0.11]}], "ωB97M-V_charges_e": {"Zn": 1.58, "H₂O, on average": 0.07}, "most_positive_proton": {"on": "O", "ωB97M-V_charge_e": 0.436, "B3LYP-D4_bond_length_Å": 0.971}, "ωB97M-V_levels_eV": {"highest filled": -12.048, "lowest empty": 0.319}, "ωB97M-V_dipole_D": 6.14, "ωB97M-V_SMD_solvation_energy_kJ_per_mol": -912.2, "B3LYP-D4_zero_point_energy_kJ_per_mol": 382.4, "B3LYP-D4_symmetric_stretch_of_the_bonds_to_the_centre_cm⁻¹": 347, "symmetry_number": 24, "searched": {"relaxations by the learned potential": 264, "constitutions ranked by DFT": 9, "forms that DFT began to relax": 6}, "other_forms": [{"form": "[Zn(H₂O)₅]²⁺", "spin": "singlet", "shape": "trigonal bipyramidal", "donors": {"H₂O": 5}, "free_energy_above_it_with_no_outer_waters_kJ_per_mol": {"ωB97M-V": 15.4, "PBE0-D3(BJ)": 12.4, "r²SCAN-D4": 18.5, "LC-ωPBE-D3(BJ)": 10.0}}], "its_clusters_with_outer_waters": [{"hydrogen_bonds_given_to_the_outer_waters": 12, "hydrogen_bonds_taken_from_them": 5, "ωB97M-V_charge_on_them_e": 0.56, "B3LYP-D4_bonds_to_the_centre_Å": {"H₂O": [2.102, 2.126, 2.15, 2.161, 2.169, 2.171]}, "ωB97M-V_chemical_potential_less_that_with_no_outer_waters_kJ_per_mol": -14.2}, {"hydrogen_bonds_given_to_the_outer_waters": 12, "hydrogen_bonds_taken_from_them": 5, "ωB97M-V_charge_on_them_e": 0.54, "B3LYP-D4_bonds_to_the_centre_Å": {"H₂O": [2.125, 2.137, 2.139, 2.141, 2.162, 2.184]}, "ωB97M-V_chemical_potential_less_that_with_no_outer_waters_kJ_per_mol": -15.3}, {"hydrogen_bonds_given_to_the_outer_waters": 11, "hydrogen_bonds_taken_from_them": 4, "ωB97M-V_charge_on_them_e": 0.56, "B3LYP-D4_bonds_to_the_centre_Å": {"H₂O": [2.119, 2.123, 2.126, 2.138, 2.162, 2.198]}, "ωB97M-V_chemical_potential_less_that_with_no_outer_waters_kJ_per_mol": -17.9}]}, {"species": "C₇H₆N₂", "spin": "singlet", "the_ligands'_movable_protons_are_on": {"ring N": 1}, "most_positive_proton": {"on": "N", "ωB97M-V_charge_e": 0.364, "B3LYP-D4_bond_length_Å": 1.017}, "ωB97M-V_most_negative_donor's_charge_e": -0.49, "ωB97M-V_levels_eV": {"highest filled": -8.645, "lowest empty": 1.216}, "ωB97M-V_dipole_D": 5.38, "ωB97M-V_SMD_solvation_energy_kJ_per_mol": -44.0, "B3LYP-D4_zero_point_energy_kJ_per_mol": 311.4, "symmetry_number": 1, "searched": {"relaxations by the learned potential": 132, "constitutions ranked by DFT": 1, "forms that DFT began to relax": 1}, "its_clusters_with_outer_waters": [{"hydrogen_bonds_given_to_the_outer_waters": 1, "hydrogen_bonds_taken_from_them": 2, "ωB97M-V_charge_on_them_e": -0.07, "ωB97M-V_chemical_potential_less_that_with_no_outer_waters_kJ_per_mol": 14.3}, {"hydrogen_bonds_given_to_the_outer_waters": 1, "hydrogen_bonds_taken_from_them": 1, "ωB97M-V_charge_on_them_e": -0.07, "ωB97M-V_chemical_potential_less_that_with_no_outer_waters_kJ_per_mol": 15.7}, {"hydrogen_bonds_given_to_the_outer_waters": 1, "hydrogen_bonds_taken_from_them": 2, "ωB97M-V_charge_on_them_e": -0.07, "ωB97M-V_chemical_potential_less_that_with_no_outer_waters_kJ_per_mol": 17.4}]}, {"species": "[Zn(C₇H₆N₂)(H₂O)₅]²⁺", "spin": "singlet", "coordination_number": 6, "shape": "octahedral", "opposite_each_other": ["H₂O and H₂O", "H₂O and H₂O", "H₂O and ring N of C₇H₆N₂"], "bonds_to_the_centre": [{"donor": "ring N of C₇H₆N₂", "B3LYP-D4_lengths_Å": [2.053], "ωB97M-V_bond_orders": [0.18]}, {"donor": "H₂O", "B3LYP-D4_lengths_Å": [2.156, 2.159, 2.162, 2.163, 2.167], "ωB97M-V_bond_orders": [0.11, 0.1, 0.1, 0.1, 0.1]}], "ωB97M-V_charges_e": {"Zn": 1.56, "C₇H₆N₂": 0.12, "H₂O, on average": 0.06}, "the_ligands'_movable_protons_are_on": {"ring N": 1}, "most_positive_proton": {"on": "O", "ωB97M-V_charge_e": 0.433, "B3LYP-D4_bond_length_Å": 0.971}, "ωB97M-V_levels_eV": {"highest filled": -9.04, "lowest empty": 0.364}, "ωB97M-V_dipole_D": 10.92, "ωB97M-V_SMD_solvation_energy_kJ_per_mol": -812.2, "B3LYP-D4_zero_point_energy_kJ_per_mol": 637.3, "symmetry_number": 4, "searched": {"relaxations by the learned potential": 176, "constitutions ranked by DFT": 8, "forms that DFT began to relax": 9}, "other_forms": [{"form": "[Zn(C₇H₆N₂)(H₂O)₄]²⁺", "spin": "singlet", "shape": "trigonal bipyramidal", "donors": {"ring N of C₇H₆N₂": 1, "H₂O": 4}, "the_ligands'_movable_protons_are_on": {"ring N": 1}, "free_energy_above_it_with_no_outer_waters_kJ_per_mol": {"ωB97M-V": 7.7, "PBE0-D3(BJ)": 3.5, "r²SCAN-D4": 10.0, "LC-ωPBE-D3(BJ)": 0.6}}, {"form": "[Zn(C₇H₆N₂)(H₂O)₃]²⁺", "spin": "singlet", "shape": "tetrahedral", "donors": {"ring N of C₇H₆N₂": 1, "H₂O": 3}, "the_ligands'_movable_protons_are_on": {"ring N": 1}, "free_energy_above_it_with_no_outer_waters_kJ_per_mol": {"ωB97M-V": 17.9, "PBE0-D3(BJ)": 10.4, "r²SCAN-D4": 24.3, "LC-ωPBE-D3(BJ)": 4.6}}], "B3LYP-D4_harmonic_wavenumbers_cm⁻¹": "20i 39 46 61 82 104 108 113 117 121 128 134 138 145 148 169 186 191 225 228 258 275 284 295 325 384 398 403 414 442 444 463 533 544 553 557 568 573 586 598 644 661 769 795 798 886 896 908 977 993 1020 1030 1121 1142 1150 1214 1271 1302 1337 1408 1443 1489 1529 1545 1577 1579 1582 1589 1592 1644 1680 3187 3198 3211 3224 3275 3597 3750 3750 3750 3751 3753 3824 3827 3827 3828 3828", "B3LYP-D4_atoms_Å": "Zn 0.000 0.000 0.000; C -2.518 3.298 1.098; C -3.664 4.075 0.904; C -4.506 3.696 -0.139; C -4.213 2.582 -0.958; C -3.070 1.811 -0.761; C -2.214 2.181 0.286; N -1.017 1.625 0.734; C -0.624 2.367 1.758; N -1.483 3.375 2.014; H -3.884 4.934 1.541; H -5.415 4.273 -0.330; H -4.902 2.320 -1.765; H -2.848 0.951 -1.393; H 0.282 2.203 2.340; O -0.177 0.541 -2.086; O 0.433 -0.788 1.971; O 1.118 -1.687 -0.742; O 1.906 1.008 0.096; O -1.746 -1.265 -0.170; H -1.375 4.065 2.755; H -0.927 0.103 -2.521; H -0.331 1.490 -2.218; H -0.240 -1.409 2.296; H 1.276 -1.265 2.045; H 0.964 -1.881 -1.681; H 0.942 -2.521 -0.277; H 1.886 1.936 -0.190; H 2.599 0.589 -0.439; H -2.543 -0.938 0.279; H -1.620 -2.171 0.154", "its_clusters_with_outer_waters": [{"hydrogen_bonds_given_to_the_outer_waters": 10, "hydrogen_bonds_taken_from_them": 4, "ωB97M-V_charge_on_them_e": 0.44, "B3LYP-D4_bonds_to_the_centre_Å": {"ring N of C₇H₆N₂": [2.09], "H₂O": [2.14, 2.161, 2.162, 2.164, 2.197]}, "ωB97M-V_chemical_potential_less_that_with_no_outer_waters_kJ_per_mol": -26.5}], "the_first_cluster's_B3LYP-D4_atoms_Å": "Zn 0.000 0.000 0.000; C -3.267 2.650 1.067; C -4.535 3.194 0.842; C -5.194 2.785 -0.315; C -4.603 1.867 -1.215; C -3.338 1.327 -0.984; C -2.666 1.728 0.179; N -1.419 1.374 0.683; C -1.275 2.047 1.812; N -2.347 2.823 2.085; H -4.983 3.903 1.541; H -6.187 3.182 -0.535; H -5.151 1.577 -2.114; H -2.889 0.623 -1.680; H -0.406 1.999 2.464; O -0.031 0.658 -2.058; O 0.186 -0.782 2.009; O 1.531 -1.481 -0.540; O 1.594 1.365 0.417; O -1.470 -1.521 -0.448; H -2.447 3.424 2.901; H -0.706 0.147 -2.568; H -0.272 1.622 -2.132; H -0.092 -1.702 2.210; H 1.049 -0.614 2.440; H 1.844 -1.352 -1.462; H 1.158 -2.387 -0.475; H 1.352 2.317 0.301; H 2.397 1.241 -0.149; H -2.141 -1.512 0.285; H -1.037 -2.405 -0.397; O 2.341 -0.339 -2.909; H 2.418 -0.577 -3.845; H 1.480 0.133 -2.802; O 2.626 0.312 2.729; H 2.310 0.917 2.018; H 2.810 0.867 3.501; O 3.884 0.982 -1.055; H 3.477 0.520 -1.822; H 4.141 0.264 -0.430; O 0.061 -3.764 -0.033; H -0.285 -3.811 0.889; H -0.078 -4.636 -0.431; O 3.715 3.756 -1.200; H 3.872 2.788 -1.105; H 4.442 4.181 -0.720; O 1.208 3.978 -0.197; H 2.138 4.043 -0.538; H 1.101 4.684 0.457; O -3.108 -1.450 1.701; H -2.802 -0.667 2.184; H -4.031 -1.229 1.415; O -0.592 3.287 -2.149; H -0.002 3.633 -1.438; H -1.493 3.411 -1.812; O -1.866 -1.068 -3.139; H -1.430 -1.766 -3.651; H -1.874 -1.394 -2.210; O -1.056 -3.237 2.398; H -1.115 -3.704 3.246; H -1.929 -2.811 2.256; O -5.578 -0.674 0.839; H -5.387 0.026 0.190; H -6.064 -1.347 0.337; O 4.021 -1.143 0.758; H 3.742 -0.675 1.572; H 3.164 -1.393 0.347"}], "run_times": ["a search by a learned potential (OrbMol-v2, with a cheap continuum), with single points by B3LYP-D4 in C-PCM water in PySCF, 3 runs (3 to 22 atoms): 18 to 226 s each on 8 vCPUs (AMD EPYC).", "relaxation of the likeliest forms by B3LYP-D4 in C-PCM water, in PySCF (19 atoms): 412 s on 8 vCPUs (AMD EPYC).", "a search by a learned potential (OrbMol-v2, with a cheap continuum), with single points and forces by B3LYP-D4 in C-PCM water in PySCF, 2 runs (19 to 31 atoms): 164 to 1,493 s each on 8 vCPUs (AMD EPYC).", "relaxation of the likeliest forms by B3LYP-D4 in C-PCM water, in PySCF, 2 runs (3 to 15 atoms): 17 to 69 s each on 4 vCPUs (AMD EPYC).", "vibrations by B3LYP-D4 in C-PCM water, in PySCF, 2 runs (3 to 15 atoms): 5 to 430 s each on 4 vCPUs (AMD EPYC).", "def2-TZVPD single points in PySCF, in four functionals in SMD water, and in ωB97M-V also in C-PCM and a vacuum, 6 runs (3 to 25 atoms): 11 to 1,149 s each on 4 vCPUs (AMD EPYC, Intel Xeon).", "vibrations by B3LYP-D4 in C-PCM water, in PySCF, 5 runs (16 to 31 atoms): 155 to 1,655 s each on 16 vCPUs (AMD EPYC, Intel Xeon).", "a search of outer waters by a learned potential (OrbMol-v2, with a cheap continuum), 7 runs (51 to 67 atoms): 774 to 1,112 s each on 32 vCPUs (AMD EPYC, Intel Xeon).", "relaxation with outer waters by B3LYP-D4 in C-PCM water, in PySCF, 6 runs (51 to 55 atoms): 706 to 1,182 s each on 16 vCPUs (AMD EPYC).", "vibrations with outer waters by B3LYP-D4 in C-PCM water, in PySCF, 16 runs (51 to 67 atoms): 1,119 to 4,502 s each on 32 vCPUs (AMD EPYC, Intel Xeon).", "def2-TZVPD single points in PySCF, in three functionals in SMD water, 6 runs (51 to 55 atoms): 798 to 1,275 s each on 16 vCPUs (AMD EPYC, Intel Xeon).", "relaxation of the likeliest forms by B3LYP-D4 in C-PCM water, in PySCF (31 atoms): 895 s on 16 vCPUs (AMD EPYC).", "def2-TZVPD single points in PySCF, in four functionals in SMD water, and in ωB97M-V also in C-PCM and a vacuum, 3 runs (28 to 31 atoms): 709 to 1,036 s each on 8 vCPUs (AMD EPYC).", "relaxation with outer waters by B3LYP-D4 in C-PCM water, in PySCF (67 atoms): 1,428 s on 32 vCPUs (Intel Xeon).", "def2-TZVPD single points in PySCF, in three functionals in SMD water (67 atoms): 1,581 s on 32 vCPUs (AMD EPYC)."]}